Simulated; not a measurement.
{"formula": "Ba2CoSi2O7", "space_group": "C2/c", "property": "lattice thermal conductivity", "of": {"temperature_K": 300}, "method": {"name": "the phonons' Boltzmann equation with three-phonon, four-phonon and isotope scattering but none by spins, and wave-like tunnelling between branches, on forces from r²SCAN+U", "program": "The DFT code, phono3py 4.13 and FourPhonon 1.3, with our own scripts for the force constants", "known_error": "In our test of r²SCAN near 300 K on 44 crystals that are bonded in three dimensions, it lay typically 13% above single crystals' measured values and 50% above polycrystals', and one in ten was off by a factor of 2. None of those was a metal or a magnet, or held hydrogen."}, "notes": ["The conductivity is a mean over directions, for the perfect lattice as it is at 0 K, whether or not that survives to this temperature.", "The force constants were fitted to the forces in 70 randomly displaced supercells, with Born charges found by perturbation theory with PBEsol+U, on the crystal as relaxed in that, with a U of 3.32 eV on Co.", "The forces are those of the antiferromagnetic state that was calculated, at 0 K. Heat that the spins carry is left out, and so is their scattering of phonons. That scattering would lower the lattice's part, above all where the spins are disordered. In our test at 300 K, MnF₂, MnO and MnTe, and NiO and Fe₂O₃ with a U, came out at 0.7 to 1.4 times their measured conductivities, but Cr₂O₃ at 3.4 times.", "The strongest bonds set the cubic forces' share, which says little of a loosely held atom.", "The carriers' medians are weighted by the heat that each mode carries, and that of the free path needn't be the product of the other two. These medians follow whichever modes still carry the heat, so more scattering can raise them.", "Branches are counted from the lowest at each wavevector.", "The phonons' mesh has 250 wavevectors, and a listed mode's share of the heat is that of all its equivalent wavevectors together. The modes nearest Γ also stand for the longer waves that the mesh misses, so their shares, and those of the lowest frequencies, depend on the mesh.", "Tunnelling between branches is in the conductivity, and is left out of the shares of the heat and of the medians.", "The grains' walls are taken to scatter every phonon. The values by axis within one grain have the bulk crystal's tunnelling.", "An element's sites are numbered in the order in which the structure lists them.", "The heat capacity and the diffusivity too are the vibrations' alone.", "Wavevectors q are in the reciprocal axes of the conventional cell.", "The remaining notes are on the crystal's structure and ground state.", "In our tests on oxides, the gap in r²SCAN with a U missed measured ones by 0.5 eV on average, and was about as often too wide as too narrow.", "r²SCAN+U can choose the wrong magnetic order, or give one to a crystal that really has none."], "values": {"conductivity_W_per_m_K": 2.8, "conductivity_by_axis_W_per_m_K": {"a": 3.2, "b": 2.5, "c": 3.2}, "principal_conductivities_W_per_m_K": [2.5, 2.6, 3.5], "isotopically_pure_conductivity_W_per_m_K": 2.8, "conductivity_in_100_nm_grains_W_per_m_K": 2.1, "conductivity_by_axis_within_one_100_nm_grain_W_per_m_K": {"a": 2.5, "b": 1.6, "c": 2.5}, "frequency_below_which_heat_is_carried_in_100_nm_grains_cm-1": {"50%": 56, "90%": 213}, "percent_of_heat_by_the_lowest_three_branches_in_100_nm_grains": 67, "lattice_thermal_diffusivity_mm2_per_s": 1.4, "isochoric_heat_capacity_MJ_per_m3_K": 2.0, "heat_carriers": {"median_free_path_nm": 30, "median_speed_km_per_s": 2.5, "median_lifetime_ps": 10, "percent_of_heat_capacity_that_carries_half_the_heat": 0.69}, "frequency_below_which_heat_is_carried_cm-1": {"50%": 47, "90%": 149}, "percent_of_heat_by_frequency_cm-1": {"0 to 50": 52, "50 to 100": 30, "100 to 150": 7, "150 to 200": 2, "200 to 250": 1, "250 to 300": 1, "over 300": 5}, "percent_of_heat_by_branch": {"1": 24, "2": 28, "3": 24, "4": 3, "5": 1, "6": 1, "7 to 72": 19}, "modes_that_carry_the_most_heat": [{"branch": 3, "at": "q = (0, 1/5, 0)", "equivalent_wavevectors": 2, "frequency_cm-1": 32, "speed_km_per_s": 5.1, "lifetime_ps": 51, "percent_of_heat": 6.8}, {"branch": 2, "at": "q = (0, 1/5, 1/5)", "equivalent_wavevectors": 4, "frequency_cm-1": 30, "speed_km_per_s": 2.8, "lifetime_ps": 35, "percent_of_heat": 3.1}, {"branch": 3, "at": "q = (1/5, 0, 0)", "equivalent_wavevectors": 2, "frequency_cm-1": 43, "speed_km_per_s": 4.7, "lifetime_ps": 16, "percent_of_heat": 2.5}, {"branch": 2, "at": "q = (1/5, 1/5, 0)", "equivalent_wavevectors": 4, "frequency_cm-1": 30, "speed_km_per_s": 2.7, "lifetime_ps": 28, "percent_of_heat": 2.4}, {"branch": 2, "at": "q = (1/5, 1/5, −1/5)", "equivalent_wavevectors": 4, "frequency_cm-1": 35, "speed_km_per_s": 2.9, "lifetime_ps": 24, "percent_of_heat": 2.4}, {"branch": 2, "at": "q = (1/5, 0, 0)", "equivalent_wavevectors": 2, "frequency_cm-1": 24, "speed_km_per_s": 2.7, "lifetime_ps": 43, "percent_of_heat": 2.3}, {"branch": 3, "at": "q = (1/5, 0, −1/5)", "equivalent_wavevectors": 2, "frequency_cm-1": 55, "speed_km_per_s": 4.7, "lifetime_ps": 13, "percent_of_heat": 2.1}, {"branch": 1, "at": "q = (1/5, 1/5, 0)", "equivalent_wavevectors": 4, "frequency_cm-1": 27, "speed_km_per_s": 2.4, "lifetime_ps": 30, "percent_of_heat": 2.1}], "heat_capacity_weighted_anharmonic_linewidth_percent_of_frequency": 2.7, "cubic_forces_at_classical_thermal_displacements_percent_of_harmonic": 15, "four_phonon_percent_of_heat_carrying_phonons_scattering": 7, "tunnelling_percent_of_conductivity": 11}, "structure": {"cell": {"a": 8.469, "b": 10.742, "c": 8.485, "beta": 111.44}, "sites": [["Ba", "8f", 0.2265, 0.0419, 0.4737], ["Co", "4e", 0, 0.7423, 0.25], ["Si", "8f", 0.1135, 0.2823, 0.1378], ["O", "4e", 0, 0.3332, 0.25], ["O", "8f", 0.0272, 0.353, 0.9565], ["O", "8f", 0.1099, 0.1329, 0.1321], ["O", "8f", 0.2001, 0.1563, 0.7637]], "relaxed_in": "r²SCAN+U (U = 2.3 eV on Co)", "starting_structure": "a measured one from the Crystallography Open Database"}, "ground_state": {"method": "r²SCAN+U", "program": "dft", "energy_above_hull_meV_per_atom": 0, "magnetic_order": "antiferromagnetic"}, "notes_on_the_results": {"notes": ["The direction of the lowest principal value lies along b.", "The conductivity would be 7% higher without four-phonon scattering, and 1% lower in the relaxation-time approximation.", "Our own correction for the longest sound waves, which phono3py's mesh samples poorly, gives 15% of the conductivity.", "Tunnelling isn't calculated again for the mean values without four-phonon scattering, with one isotope of each element and in grains, but is held at 0.32 W/(m K).", "By the fitted force constants, the lowest optical mode at Γ is 70 cm⁻¹, with 47% of its kinetic energy on O (24% on O1 and 13% on O4), 24% on Co and 19% on Ba; and the lowest mode of the waves that double the cell, at q = (0, 0, 1/2), is 50 cm⁻¹, moving the atoms mostly along a, with 64% of its kinetic energy on Ba and 19% on O.", "A separate calculation of its harmonic spectrum, by frozen waves, found no imaginary mode at its own wavevectors."]}, "run_times": {"this_property": ["Drawing of randomly displaced supercells: 3 s on 4 vCPUs (AMD EPYC).", "r²SCAN+U single point, 74 runs (spin-polarised): from 22 s (96 atoms, 2 k-points) to 95 s (120 atoms, 4 k-points) on 16 vCPUs, summing to 55 min.", "PBEsol+U single point, 4 runs (24 atoms, spin-polarised): from 20 s (18 k-points, light settings) to 32 s (30 k-points) on 4 vCPUs (AMD EPYC), summing to 1.7 min.", "PBEsol+U single point (24 atoms, 120 k-points, spin-polarised): 39 s on 16 vCPUs (AMD EPYC).", "PBEsol+U search for the lowest filling of the orbitals, 2 runs (24 atoms, spin-polarised, light settings): 12 s (8 k-points) and 38 s (9 k-points) on 4 vCPUs (AMD EPYC).", "PBEsol+U relaxation (24 atoms, 30 k-points, spin-polarised, 6 steps): 25 s on 16 vCPUs (AMD EPYC).", "PBEsol+U single point with band energies, 3 runs (24 atoms, 120 k-points, spin-polarised): from 44 s (bands at 17 k-points) to 67 s (bands at 78 k-points) on 16 vCPUs (AMD EPYC), summing to 2.8 min.", "PBEsol+U DFPT permittivity and Born charges with their ground state (24 atoms, 30 k-points, 48-point k-mesh for the field's response in a reduced basis, spin-polarised): 3.6 min on 16 vCPUs (AMD EPYC).", "phono3py and FourPhonon, phonon Boltzmann transport with three-phonon scattering and randomly sampled four-phonon processes, after a fit of force constants to given forces (24 atoms, 250 three-phonon q-points): 6.4 min on 16 vCPUs (AMD EPYC).", "Together these used 19 vCPU-hours."]}}